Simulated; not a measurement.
{"formula": "PrIn2Cl5", "space_group": "Pnma", "property": "dielectric response", "method": {"name": "r²SCAN perturbation theory for the field, and r²SCAN+rVV10 finite displacements for the vibrations, at 0 K", "program": "our DFT code", "known_error": "In our tests against measurements, in r²SCAN, electronic permittivities of main-group and closed-shell compounds were typically 4% too high (65 crystals), and static ones from 20 to 40 were 16% off (20, mostly measured at room temperature), but no tested crystal had 4f in the core without being an oxide."}, "notes": ["The indices and the reflectance, at normal incidence, hold well below the gap and above the vibrations, and the polarisability is by Clausius and Mossotti's relation. A single permittivity is a mean over directions, and the single index and the reflectance follow from the mean electronic permittivity. The principal indices are listed lowest first, and the birefringence is their spread.", "Tensors have x along a and y in the plane of a and b, and a Born tensor is that of the atom at its site's listed position, with a row for each direction of the field. An element's sites are numbered in the structure's order.", "The listed frequencies are harmonic, at Γ and transverse, with each degenerate set given once. Stability away from Γ wasn't calculated.", "The remaining notes are on the crystal's structure and ground state.", "Pr is calculated as trivalent, with its 4f electrons held in the core, so their moment and levels are left out. Its PAW file is pslibrary's, regenerated with an added f projector that was set by agreement with VASP.", "The gap in r²SCAN+rVV10 is usually too narrow, but the 4f levels that are left out, above all Pr's and Tb's, can really lie inside a wide gap, and make the real one narrower still."], "values": {"static_permittivity": 27.7, "electronic_permittivity": 4.42, "ionic_permittivity": 23.3, "refractive_index": 2.1, "principal_refractive_indices": [2.072, 2.103, 2.13], "birefringence": 0.058, "reflectance_below_the_gap": 0.126, "electronic_polarisability_Å3_per_formula_unit": 28.2, "static_permittivity_tensor": [[21.3, 0, 0], [0, 46.0, 0], [0, 0, 15.9]], "electronic_permittivity_tensor": [[4.42, 0, 0], [0, 4.54, 0], [0, 0, 4.29]], "born_charges_e": [{"site": "Pr", "mean": 3.96, "tensor": [[4.0, 0, -0.27], [0, 4.02, 0], [-0.36, 0, 3.88]]}, {"site": "In", "mean": 2.2, "tensor": [[2.16, 0.02, 0.04], [-0.01, 2.49, -0.28], [0.01, -0.32, 1.94]]}, {"site": "Cl1", "mean": -1.79, "tensor": [[-1.84, 0, -0.36], [0, -1.91, 0], [-0.17, 0, -1.61]]}, {"site": "Cl2", "mean": -1.7, "tensor": [[-1.81, 0, 0.21], [0, -1.65, 0], [0.14, 0, -1.64]]}, {"site": "Cl3", "mean": -1.85, "tensor": [[-2.02, 0, 0.22], [0, -1.89, 0], [0.22, 0, -1.64]]}, {"site": "Cl4", "mean": -1.51, "tensor": [[-1.32, -0.02, -0.24], [0.04, -1.77, 0.33], [-0.16, 0.25, -1.43]]}], "infrared_active_frequencies_cm-1": [29, 36, 37, 40, 46, 46, 52, 60, 63, 66, 70, 82, 83, 86, 102, 102, 107, 110, 123, 126, 130, 138, 153, 157, 173, 179, 189, 190, 196, 201, 204, 210, 233, 244, 247], "permittivity_that_each_adds": [7.7, 0.06, 0.02, 0.05, 1.65, 1.24, 3.03, 0.0, 0.78, 1.41, 0.78, 0.42, 2.36, 0.01, 1.14, 0.77, 0.03, 0.05, 0.06, 0.08, 0.17, 0.06, 0.04, 0.07, 0.08, 0.01, 0.36, 0.01, 0.35, 0.02, 0.38, 0.12, 0.0, 0.0, 0.01], "other_optical_frequencies_cm-1": [25, 25, 25, 30, 38, 38, 41, 43, 46, 46, 47, 51, 52, 60, 62, 63, 68, 69, 72, 77, 77, 79, 79, 84, 85, 91, 93, 95, 98, 103, 106, 109, 114, 119, 122, 122, 124, 125, 135, 139, 152, 153, 160, 169, 179, 195, 195, 196, 197, 197, 207, 208, 209, 211, 214, 215, 230, 232], "highest_polar_longitudinal_frequency_cm-1": 252}, "structure": {"cell": {"a": 12.559, "b": 8.832, "c": 7.991}, "sites": [["Pr", "4c", 0.0067, 0.25, 0.0785], ["In", "8d", 0.1703, 0.0091, 0.5572], ["Cl", "4c", 0.0038, 0.25, 0.4306], ["Cl", "4c", 0.1913, 0.25, 0.8875], ["Cl", "4c", 0.2884, 0.25, 0.3415], ["Cl", "8d", 0.0738, 0.5457, 0.1719]], "relaxed_in": "r²SCAN+rVV10", "starting_structure": "a calculated one from the Materials Project"}, "ground_state": {"method": "r²SCAN+rVV10", "program": "our DFT code", "energy_above_hull_meV_per_atom": 12, "magnetic_order_without_4f_moments": "none"}, "notes_on_the_results": {"notes": ["Of the 23.3 that the ions add to the mean permittivity, 7.70 comes from the vibration at 29 cm⁻¹ (kinetic energy 60% In and 32% Cl), 3.03 from that at 52 cm⁻¹ (54% In, 29% Cl and 17% Pr) and 2.36 from that at 83 cm⁻¹ (75% Cl and 23% Pr). The polar vibrations' mean frequency, weighted by what each adds and taken over inverse squares, is 42 cm⁻¹.", "The lowest optical vibration's kinetic energy is 91% In, and the highest one's 100% Cl.", "The structure's symmetry forbids piezoelectricity."]}, "run_times": {"this_property": ["Our DFT code, r²SCAN+rVV10 finite-difference Γ-point phonons with their ground state (32 atoms, 24 k-points): 41 min on 16 vCPUs (Intel Xeon).", "Our DFT code, r²SCAN DFPT permittivity and Born charges with their ground state (32 atoms, 24 k-points, 144-point k-mesh for the field's response in a reduced basis): 16 min on 16 vCPUs (AMD EPYC).", "Together these used 15 vCPU-hours."]}}